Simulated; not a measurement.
{"formula": "LaAg2Al", "space_group": "P6_3/mmc", "property": "orbital make-up of the electronic states", "method": {"name": "r²SCAN, with Löwdin's projections of the states", "program": "our DFT code", "known_error": "In our tests on 61 crystals, our DFT code and VASP agreed within 0.05 eV on a centre and 1 point on a share nine times in ten, but another choice of orbitals often changes a share by 10 to 60% of itself, and typically moves a centre by 0.1 eV, or by 0.3 for an early metal's d and 0.7 for a metal's p."}, "notes": ["Our DFT code projects the states on free atoms' orbitals, made orthogonal by Löwdin's method, and our own script averages over energy, so counts and shares are approximate.", "A shell's centre is the mean energy of the middle 80% of its filled states, over all its element's atoms, and its marks are the means around their 10% and 90% points. Its count includes its share of the bonds, so a formally empty shell has one too.", "Energies are from the Fermi level, and states are counted down to −12 eV, or −17 for La 5d and Al 3p. A shell may have gaps between its marks, so its centre is a mean and needn't be a level. Weight in a distant band can pull a mark far out, and the centre too.", "Densities of states are of both spins, and are converged to about 5%, except beside narrow peaks and in dips. Those at the Fermi level are averaged over about 0.1 eV, so beside a steep edge they take in its tail.", "The rest of the states lies in shells that aren't named, such as most elements' outer s, or in no orbital, as between the atoms. Most metals' empty p shells aren't projected on, so their neighbours' counts and shares take in part of that weight.", "The d shell of La is wide enough to take in part of the neighbours' states, so its weight in the filled states and at the Fermi level can be too high.", "The f shell of La is empty in the free atom, so its count is mixed in from other states, and its weight in the filled states and at the Fermi level depends much on the projection."], "structure": {"cell": {"a": 4.59, "c": 10.093}, "sites": [["La", "2c", "1/3", "2/3", 0.25], ["Ag", "4f", "1/3", "2/3", 0.5666], ["Al", "2a", 0, 0, 0]], "relaxed_in": "r²SCAN", "starting_structure": "a guess, made by putting other elements into a known structure and scaling its cell"}, "values": {"filled_shells": {"La 5d": {"electrons_per_atom": 2.2, "centre_eV": -2.06, "lower_mark_eV": -6.0, "upper_mark_eV": -0.2}, "La 4f": {"electrons_per_atom": 0.1, "centre_eV": -1.88, "lower_mark_eV": -5.7, "upper_mark_eV": -0.1}, "Ag 4d": {"electrons_per_atom": 9.7, "centre_eV": -5.37, "lower_mark_eV": -6.2, "upper_mark_eV": -4.6}, "Al 3p": {"electrons_per_atom": 2.6, "centre_eV": -2.21, "lower_mark_eV": -5.9, "upper_mark_eV": -0.2}}, "states_at_the_fermi_level_per_eV_per_atom": 1.01, "mean_states_per_eV_per_atom_in_ranges_from_the_fermi_level": {"−1.5 to 0 eV": 0.52, "−0.3 to 0 eV": 0.74, "0 to 0.3 eV": 0.95, "0 to 1.5 eV": 0.6}, "shares_at_the_fermi_level_percent": {"La 5d": 47, "Al 3p": 29, "Ag 4d": 5, "La 4f": 4, "the rest": 15}, "states_at_the_fermi_level_per_eV_per_atom_of_its_element": {"La 5d": 1.89, "La 4f": 0.14, "Ag 4d": 0.098, "Al 3p": 1.19}}, "ground_state": {"method": "r²SCAN", "program": "our DFT code", "energy_above_hull_meV_per_atom": 73, "magnetic_order": "none"}, "notes_on_the_results": {"notes": ["Within 1.5 eV of the Fermi level the density of states, per eV and atom and averaged over about 0.1 eV, is highest (1.25) at +1.40 eV. Within 1.5 eV of the Fermi level it is lowest (0.20) at +0.90 eV.", "The remaining notes are on the crystal's structure and ground state.", "Another structure of this formula, one from Alexandria in space group Pnma, lies 30 meV per atom below the crystal."]}, "run_times": {"this_property": ["Our DFT code, r²SCAN single point with density of states (8 atoms, 324 k-points, 2,023-point k-mesh for the density of states): 14 s on 16 vCPUs (AMD EPYC)."]}}